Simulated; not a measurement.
{"formula": "HfZrMoPt", "space_group": "F-43m", "property": "orbital make-up of the electronic states", "method": {"name": "r²SCAN, with Löwdin's projections of the states", "program": "our DFT code", "known_error": "In our tests on 61 crystals, our DFT code and VASP agreed within 0.05 eV on a centre and 1 point on a share nine times in ten, but another choice of orbitals often changes a share by 10 to 60% of itself, and typically moves a centre by 0.1 eV, or by 0.3 for an early metal's d and 0.7 for a metal's p."}, "notes": ["Our DFT code projects the states on free atoms' orbitals, made orthogonal by Löwdin's method, and our own script averages over energy, so counts and shares are approximate.", "A shell's centre is the mean energy of the middle 80% of its filled states, over all its element's atoms, and its marks are the means around their 10% and 90% points. Its count includes its share of the bonds, so a formally empty shell has one too.", "Energies are from the Fermi level, and states are counted down to −12 eV, or −17 for Hf 5d, Zr 4d and Mo 4d. A shell may have gaps between its marks, so its centre is a mean and needn't be a level. Weight in a distant band can pull a mark far out, and the centre too.", "Densities of states are of both spins, and are converged to about 5%, except beside narrow peaks and in dips. Those at the Fermi level are averaged over about 0.1 eV, so beside a steep edge they take in its tail.", "The rest of the states lies in shells that aren't named, such as most elements' outer s, or in no orbital, as between the atoms. Most metals' empty p shells aren't projected on, so their neighbours' counts and shares take in part of that weight.", "These states are calculated without spin–orbit coupling, which would split Hf 5d and Pt 5d."], "structure": {"cell": {"a": 6.609}, "sites": [["Hf", "4a", 0, 0, 0], ["Zr", "4b", 0.5, 0.5, 0.5], ["Mo", "4c", 0.25, 0.25, 0.25], ["Pt", "4d", 0.75, 0.75, 0.75]], "relaxed_in": "r²SCAN", "starting_structure": "a calculated one from the Alexandria database"}, "values": {"filled_shells": {"Hf 5d": {"electrons_per_atom": 2.9, "centre_eV": -2.58, "lower_mark_eV": -5.1, "upper_mark_eV": -0.8}, "Zr 4d": {"electrons_per_atom": 3.0, "centre_eV": -2.59, "lower_mark_eV": -5.2, "upper_mark_eV": -0.8}, "Mo 4d": {"electrons_per_atom": 5.6, "centre_eV": -1.61, "lower_mark_eV": -4.1, "upper_mark_eV": -0.8}, "Pt 5d": {"electrons_per_atom": 8.8, "centre_eV": -4.47, "lower_mark_eV": -5.1, "upper_mark_eV": -2.7}}, "states_at_the_fermi_level_per_eV_per_atom": 0.37, "mean_states_per_eV_per_atom_in_ranges_from_the_fermi_level": {"−1.5 to 0 eV": 1.04, "−0.3 to 0 eV": 0.26, "0 to 0.3 eV": 0.44, "0 to 1.5 eV": 0.67}, "shares_at_the_fermi_level_percent": {"Pt 5d": 22, "Zr 4d": 22, "Hf 5d": 19, "Mo 4d": 18, "the rest": 19}, "states_at_the_fermi_level_per_eV_per_atom_of_its_element": {"Hf 5d": 0.29, "Zr 4d": 0.32, "Mo 4d": 0.27, "Pt 5d": 0.33}}, "ground_state": {"method": "r²SCAN", "program": "our DFT code", "energy_above_hull_meV_per_atom": 51, "magnetic_order": "none"}, "notes_on_the_results": {"notes": ["Within 1.5 eV of the Fermi level the density of states, per eV and atom and averaged over about 0.1 eV, is highest (2.28) at −1.45 eV. It stays above half of that from −1.68 to −0.83 eV, which reaches beyond those 1.5 eV. Within 1.5 eV of the Fermi level it is lowest (0.21) at −0.25 eV."]}, "run_times": {"this_property": ["Our DFT code, r²SCAN single point with density of states (4 atoms, 9×9×9 k-mesh, 17×17×17 k-mesh for the density of states): 32 s on 4 vCPUs (Intel Xeon)."]}}